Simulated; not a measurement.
{"formula": "Gd3CoNi", "space_group": "C2/m", "property": "magnetic moments under pressure", "method": {"name": "r²SCAN, from cells of slightly less and more volume with the shape and atoms relaxed, at 0 K", "program": "dft", "known_error": "In our tests of r²SCAN on three strongly magnetic metals, the net moment's fall with pressure was within 12% of the measured one in two of them, but three times too small in YFe₂, and in 29 crystals whose d ln m/d ln V was 1 or more, another meta-GGA found no magnetic order in half, and typically differed by a factor of two in the rest."}, "notes": ["The remaining notes are on the crystal's structure and ground state.", "r²SCAN puts the magnetic metals Cr, Fe and Co too low in energy beside many of their compounds, so one that has been made can seem unstable, most of all where that element is among its competing phases.", "r²SCAN can give a metal moments that are too large, or that the real one lacks, and can choose the wrong order."], "structure": {"cell": {"a": 13.343, "b": 3.763, "c": 9.741, "beta": 107.79}, "sites": [["Gd", "4i", 0.1016, 0, 0.1767], ["Gd", "4i", 0.3588, 0, 0.132], ["Gd", "4i", 0.3682, 0, 0.5059], ["Co", "4i", 0.2366, 0, 0.7255], ["Ni", "4i", 0.0395, 0, 0.6353]], "relaxed_in": "r²SCAN", "starting_structure": "a measured one from the Crystallography Open Database"}, "values": {"log_moment_slope_with_log_volume": 0.32, "hydrostatic_bulk_modulus_GPa": 48.8}, "ground_state": {"method": "r²SCAN", "program": "dft", "energy_above_hull_meV_per_atom": 19, "magnetic_order": "ferrimagnetic"}, "notes_on_the_results": {"notes": ["With 2% less and more volume (steps of 0.02 in ln V), and the shape and atoms relaxed, in the same magnetic order, the pressure changes by +1.03 and −0.92 GPa, which is a bulk modulus of 48.8 GPa. Each 1% of volume changes a by 0.26%, b by 0.42% and c by 0.42%, and the angles too.", "The integral of the spin density's size, which is 5.12 μB per atom, changes by −0.64% when squeezed and by +0.65% when stretched, so d ln m/d ln V is 0.32. The net moment changes by −0.029 and +0.026 μB per formula unit."]}, "run_times": {"this_property": ["r²SCAN relaxation in a fixed cell, 9 runs (10 atoms, 400 k-points, spin-polarised): from 51 s (2 steps) to 4.7 min (5 steps) on 16 vCPUs, summing to 16 min."]}}